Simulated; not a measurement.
{"formula": "Ca2Pt4CuAs3", "space_group": "P-4m2", "property": "electric field gradients and quadrupole couplings", "method": {"name": "r²SCAN", "program": "dft", "known_error": "In our tests on 74 crystals, 83 quadrupole couplings of various elements lay typically 10% from the measured ones, and within 25% four times in five, though small ones can be far off."}, "notes": ["The gradients are for atoms at rest. Vzz is the tensor's principal value of largest size. A coupling is the size of eQVzz/h, for the isotope's tabulated quadrupole moment Q (Stone, IAEA, INDC(NDS)-0833, 2021). A site's number counts its element's sites in the structure's order.", "Spin–orbit coupling is left out, which can move the gradients at and beside Pt. In our tests it moved some heavy elements' by next to nothing, and Bi's in Bi₂Se₃ by over half."], "caution": "Some of these results are doubtful; see the notes after them.", "structure": {"cell": {"a": 4.336, "c": 9.899}, "sites": [["Ca", "2g", 0, 0.5, 0.2552], ["Pt", "1a", 0, 0, 0], ["Pt", "1b", 0.5, 0.5, 0], ["Pt", "2g", 0, 0.5, 0.6236], ["Cu", "1c", 0.5, 0.5, 0.5], ["As", "1d", 0, 0, 0.5], ["As", "2g", 0, 0.5, 0.8666]], "relaxed_in": "r²SCAN", "starting_structure": "a calculated one from the Alexandria database"}, "values": {"sites": {"Ca": {"Vzz_1e21_V_per_m2": 0.28, "asymmetry": 0.18, "isotope": "43Ca", "quadrupole_coupling_size_MHz": 0.275, "highest_NQR_line_MHz": 0.059}, "Pt1": {"Vzz_1e21_V_per_m2": null}, "Pt2": {"Vzz_1e21_V_per_m2": null}, "Pt3": {"Vzz_1e21_V_per_m2": null}, "Cu": {"Vzz_1e21_V_per_m2": 1.28, "asymmetry": 0.0, "Vzz_axis": "along c", "isotope": "63Cu", "quadrupole_coupling_size_MHz": 6.81, "highest_NQR_line_MHz": 3.4}, "As1": {"Vzz_1e21_V_per_m2": -1.12, "asymmetry": 0.0, "isotope": "75As", "quadrupole_coupling_size_MHz": 8.39, "highest_NQR_line_MHz": 4.19}, "As2": {"Vzz_1e21_V_per_m2": -1.62, "asymmetry": 0.03, "isotope": "75As", "quadrupole_coupling_size_MHz": 12.2, "highest_NQR_line_MHz": 6.08}}}, "ground_state": {"method": "r²SCAN", "program": "dft", "energy_above_hull_meV_per_atom": 93, "magnetic_order": "none"}, "notes_on_the_results": {"notes": ["In 10²¹ V/m², Vzz comes out as +4.8 (asymmetry 0.00) at Pt1, +4.83 (asymmetry 0.00) at Pt2 and +17.7 (asymmetry 0.33) at Pt3. That isn't given as a value, since it's what is left of large parts that cancel, on which our codes have disagreed.", "By Löwdin's projections, Cu's d orbitals hold 9.77 electrons, and dxy + dx²−y² − (dxz + dyz)/2 − dz² is −0.02, with z along the axis of Vzz. These counts move charge from anions to cations, so they compare only between sites with like neighbours, and to about 0.03 electron. A positive imbalance makes Vzz more positive, but uneven p orbitals, which aren't counted, often outweigh it.", "At Ca, As1 and As2, a coarser mesh of k-points may change the gradient by up to a quarter, or by 0.04 × 10²¹ V/m² where it is small."]}, "run_times": {"this_property": ["r²SCAN single point with electric field gradients (10 atoms, 2,250 k-points): 36 s on 16 vCPUs (AMD EPYC).", "r²SCAN single point with electric field gradients (10 atoms, 1,024 k-points): 74 s on 4 vCPUs (Intel Xeon).", "r²SCAN single point (10 atoms, 486 k-points): 59 s on 4 vCPUs (Intel Xeon).", "Together these used 18 vCPU-minutes."]}}